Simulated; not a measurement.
{"formula": "ThRh2B2C", "space_group": "I4/mmm", "property": "Bader charges", "method": {"name": "r²SCAN, with Bader's analysis of the density", "program": "our DFT code", "known_error": "In our tests on over 100 crystals, our DFT code's and VASP's mean charges of an element differed by 0.01 e in the median, and by about 0.3 e at most, in perchlorates, where our DFT code's match a calculation with all the electrons."}, "notes": ["A Bader charge is not an oxidation state: in a salt it's usually smaller, and in an alloy it also counts how the atoms share the space.", "Our own script averages the atoms' charges, and gives any maximum of the density on a bond between two like atoms of a non-metal or metalloid to those atoms.", "Electrons between the atoms, as in an electride, count as an atom's unless the density has a maximum there.", "The values leave out spin–orbit coupling."], "values": {"mean_charges_e": {"Th": 2.1, "Rh": -0.54, "B": 0.71, "C": -2.43}, "mean_basin_volumes_Å3": {"Th": 19.4, "Rh": 16.0, "B": 5.5, "C": 13.9}}, "structure": {"cell": {"a": 3.867, "c": 10.208}, "sites": [["Th", "2a", 0, 0, 0], ["Rh", "4d", 0, 0.5, 0.25], ["B", "4e", 0, 0, 0.3515], ["C", "2b", 0, 0, 0.5]], "relaxed_in": "r²SCAN", "starting_structure": "a calculated one from the Open Quantum Materials Database"}, "ground_state": {"method": "r²SCAN", "program": "our DFT code", "energy_above_hull_meV_per_atom": 0, "magnetic_order": "none"}, "run_times": {"this_property": ["Our DFT code, r²SCAN single point with Bader charges (6 atoms, 1,125 k-points): 11 s on 4 vCPUs (AMD EPYC)."]}}